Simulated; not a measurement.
{"formula": "TiNiP2", "space_group": "P4/nmm", "property": "band gap", "method": {"name": "HSE06, without phonons or spin–orbit coupling", "program": "dft", "known_error": "In our tests HSE06 closed several narrow gaps, of up to 0.3 eV, and an optical one of 0.75 eV. A zero can also be false where the real crystal has a lower symmetry."}, "values": {"band_gap_eV": 0.0}, "structure": {"origin_choice": 2, "cell": {"a": 3.49, "c": 8.527}, "sites": [["Ti", "2c", 0.25, 0.25, 0.2782], ["Ni", "2a", 0.75, 0.25, 0], ["P", "2b", 0.75, 0.25, 0.5], ["P", "2c", 0.25, 0.25, 0.8351]], "relaxed_in": "r²SCAN", "starting_structure": "a calculated one from the Alexandria database"}, "ground_state": {"method": "r²SCAN", "program": "dft", "energy_above_hull_meV_per_atom": 74, "band_gap_eV": 0.0, "magnetic_order": "none"}, "notes_on_the_results": {"notes": ["The remaining notes are on the crystal's structure and ground state.", "Another structure of this formula, one from Alexandria in space group Pnma, lies 14 meV per atom below the crystal."]}, "run_times": {"this_property": ["HSE06 single point with band energies (8 atoms, 128 k-points, bands at 8 k-points): 14 s on 16 vCPUs (AMD EPYC)."]}}